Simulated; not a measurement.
{"formula": "Li2CeNiO4", "space_group": "I-4m2", "property": "magnetic ground state among collinear orders", "method": {"name": "r²SCAN+U (U = 1 eV on Ce and 2.4 eV on Ni)", "program": "dft", "known_error": "On oxides and halides with a U in our tests, it told rightly whether a magnet has a net moment or is an antiferromagnet in 158 of 184, missed measured ordered moments by 0.3 μB on average, and gave an order to 10 of 11 that really have none."}, "notes": ["The moments are spins alone, and a site's is that within a sphere whose radius is about 0.4 of its atom's shortest bond.", "A label such as O2 counts that element's sites, in the structure's order.", "In our tests on oxides of divalent Mn or Ni, the gap in r²SCAN with a U was mostly too narrow, by up to 1.8 eV."], "caution": "Some of these results are doubtful; see the notes after them.", "values": {"magnetic_order": "antiferromagnetic", "kind_of_order_is_decided_in_this_method": true, "net_moment_μB_per_formula_unit": 0.0, "site_moments_μB": {"Ni": [1.65, -1.65], "O2": [0.03, -0.03]}, "list_of_orders": [{"order": "the ground state's order (spins opposed in all of the Ni–Ni pairs at 4.46 Å and half at 5.37 Å)", "energy_meV_per_magnetic_atom": -75}, {"order": "spins opposed in half of the Ni–Ni pairs at 4.46 Å and half at 5.37 Å", "energy_meV_per_magnetic_atom": -39}, {"order": "parallel spins", "energy_meV_per_magnetic_atom": 0}, {"order": "spins opposed in none of the Ni–Ni pairs at 4.46 Å and all at 5.37 Å", "energy_meV_per_magnetic_atom": 0.2}]}, "structure": {"cell": {"a": 4.462, "c": 8.691}, "sites": [["Li", "2a", 0, 0, 0], ["Li", "2c", 0, 0.5, 0.25], ["Ce", "2b", 0, 0, 0.5], ["Ni", "2d", 0, 0.5, 0.75], ["O", "4e", 0, 0, 0.2465], ["O", "4f", 0, 0.5, 0.5136]], "relaxed_in": "r²SCAN+U (U = 1 eV on Ce and 2.4 eV on Ni)", "starting_structure": "a calculated one from the Alexandria database"}, "ground_state": {"method": "r²SCAN+U", "program": "dft", "energy_above_hull_meV_per_atom": 75}, "notes_on_the_results": {"notes": ["By their coarse meshes of k-points, the list's energies can be several meV off.", "Spins are opposed in all of the Ni–Ni pairs at 4.46 Å and in half at 5.37 Å. The spins form alternating (110) layers, 3.2 Å apart. The pairs that O bridges at over 140° are Ni–O–Ni at 4.46 Å (178°), all opposed.", "This is the lowest state found from five collinear starts. The list's distances and energies, per Ni, are from rougher runs with fewer k-points, on the structure relaxed from parallel spins. With the full k-points, and relaxed only where that promised a gain, this state lies 74 meV per Ni below parallel spins. Relaxing this order promised next to no gain, so its structure is the one to which the parallel start relaxed. The list leaves out the state without moments, which lies at +1659."]}}